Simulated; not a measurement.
{"material": "amorphous SiO₂/largely crystalline HfO₂ with an oxide layer of 75% Nb and 25% B", "family": "dipole layers between amorphous silica and largely crystalline hafnia", "design": {"dopant": "Nb", "codopant": "B", "share": 25}, "added_cations_1e14_per_cm2": {"B": 1.81, "Nb": 5.44}, "method": "Learned potentials made this structure. NEP89 quenched the two films, and PET-MAD relaxed them, and then, with every mass set to 25 u, melted the middle of the stack at 5000 K, held it at 3200 K for 4.5 ps, cooled it to 1400 K in 9 ps and then to 100 K, and relaxed it. r²SCAN at 500 eV (PAW, Γ point, dipole correction) then relaxed it for up to 12 steps, towards 0.12 eV/Å. Atoms tagged 0 stayed where the potentials put them, and those tagged 2 moved as one body. The undoped stacks' and crystalline oxides' values were calculated beforehand in the DFT code, with the same PAW files. A threshold shift is the vacuum step of a blank, which is the same stack with a layer of HfO₂, less this stack's.", "check_against_measurements": "This method missed its check: for six elements, differences between mean shifts were 0.32 V off, where 0.25 was allowed and predicting no change gives 0.44. That supports a large change's direction, and not its size. The other quantities are unchecked. No measured shift was compared for B. No measured shift was compared for Nb.", "limits": "There is no silicon channel, gate metal or fixed charge, and the layer was put at the interface by hand. The potentials have no explicit long-range electrostatics. PET-MAD's energies favour large dipoles more than r²SCAN's do, so it probably exaggerates differences between layers. The slab's free faces can set its gap. The melt's height is fixed by an assumed volume for each oxide, which the added thickness mostly repeats.", "note": "This is one small glass. Its step scatters from glass to glass by 0.6 to 1.2 V, depending on the layer, so only the mean of many is a prediction. A state's shares are as the DFT code divides it among the atoms, and another division would give other shares.", "zero_of_the_shifts": "The blank only adds HfO₂ to HfO₂, which should shift nothing, yet its vacuum step lies 0.26 ± 0.05 V from that of the stack with no layer, for an unknown cause. So the zero of these shifts is unsure by about that much, and those from the blank were mostly more negative than the measured ones. This layer's mean shift is negative from the blank and positive from the stack with no layer, so the calculation doesn't show which way it moves a threshold.", "threshold_shift_of_all_cells_V": {"mean": -0.247, "standard_error": 0.063, "cells": 122, "mean_from_the_stack_with_no_layer": 0.011}, "r2SCAN": {"vacuum_step_hafnia_less_silica_eV": -1.553, "slab_gap_eV": 3.032, "highest_filled_state_shares": {"O": 0.95, "Si": 0.0, "Hf": 0.05, "Nb": 0.0, "B": 0.0}, "lowest_empty_state_shares": {"O": 0.31, "Si": 0.01, "Hf": 0.02, "Nb": 0.67, "B": 0.0}, "threshold_shift_V": -0.238, "largest_force_left_eV_per_angstrom": 0.103, "dopants": {"B": {"effective_coordination_number": 3.0, "oxygen_bond_angstrom": 1.37, "share_of_its_oxygens_on_Si": 0.2, "share_of_its_oxygens_on_Hf": 0.4}, "Nb": {"effective_coordination_number": 5.04, "oxygen_bond_angstrom": 1.935, "share_of_its_oxygens_on_Si": 0.35, "share_of_its_oxygens_on_Hf": 0.42}}, "Si_O_Si_bridges": 42, "oxygens_on_one_Si": 12, "O_O_bonds": 0}, "structure_from_the_learned_potentials": {"cell_angstrom": [10.5, 10.5, 30.0], "elements": "O O Si O Si O Si O O O O Si O Si O O Si O O O O O O Si O O O O Si O O O Si Si Si O O Si O O Si O Si O O Si Si O O Si O Si Si O Si Si O O O O O O O O O O O Si O O Si Si Hf O O Hf O Hf Hf O O O O O O Hf O Hf O O O O O Hf Hf O Hf Hf O O Hf Hf O O Hf Hf Hf O O Hf O Hf O O O O O O Hf Hf O O O Hf O Hf O O O O O O O O O O O O Hf O O O Hf Hf O O O O O O Nb O Nb Nb O O Nb O Nb B B O Nb O O O O O O O", "tags": "11100011000100101010111111001111011110100100110001010000101110011011010122222211221222221121222212211121121121211122221212121121112111112112112111111111111111111111111111", "positions_angstrom": [[6.799, 3.013, 10.646], [3.274, 5.046, 10.37], [0.781, 6.284, 11.166], [10.055, 2.446, 9.201], [4.059, 4.326, 6.251], [10.076, 6.903, 8.042], [4.44, 5.94, 11.051], [8.351, 1.785, 12.469], [9.13, 8.247, 6.164], [6.52, 6.773, 8.006], [8.006, 0.011, 6.096], [4.586, 8.94, 10.98], [5.602, 4.932, 6.185], [1.937, 6.441, 5.943], [1.295, 7.308, 9.995], [5.473, 0.71, 6.833], [6.131, 5.246, 13.574], [7.048, 4.171, 8.238], [8.315, 9.581, 12.622], [9.766, 10.467, 7.949], [8.891, 0.338, 10.367], [5.929, 8.379, 10.329], [4.15, 10.199, 10.026], [3.308, 1.044, 9.68], [3.941, 2.556, 10.009], [9.878, 6.912, 11.699], [3.003, 5.303, 5.405], [2.064, 6.485, 7.568], [9.001, 0.38, 11.965], [2.024, 3.84, 16.349], [1.735, 3.407, 9.04], [3.669, 2.523, 14.126], [3.913, 1.186, 6.677], [8.444, 6.65, 11.004], [6.939, 4.412, 9.85], [5.712, 5.461, 10.14], [1.763, 6.118, 12.43], [9.46, 9.825, 6.459], [8.249, 5.15, 10.431], [7.665, 1.368, 8.29], [1.809, 9.397, 6.2], [8.211, 7.671, 9.785], [6.841, 5.403, 7.182], [6.835, 9.361, 8.209], [7.405, 6.894, 12.228], [0.558, 3.341, 10.119], [6.793, 7.977, 9.064], [0.389, 10.054, 5.675], [3.007, 0.001, 5.968], [6.007, 2.174, 17.277], [3.948, 2.685, 5.958], [3.24, 3.883, 9.229], [1.074, 7.456, 8.403], [0.328, 6.162, 5.638], [9.141, 1.09, 8.965], [9.542, 6.713, 6.516], [5.869, 1.545, 18.821], [3.537, 4.511, 7.731], [6.628, 9.115, 14.704], [5.784, 1.73, 12.724], [0.318, 4.882, 10.506], [3.166, 1.264, 8.123], [1.465, 8.93, 7.763], [0.878, 2.657, 11.57], [3.852, 7.469, 11.051], [2.218, 7.992, 5.438], [0.063, 0.304, 12.365], [7.013, 2.654, 12.218], [8.254, 5.712, 6.402], [1.848, 0.716, 10.309], [6.946, 0.243, 7.339], [1.331, 1.108, 11.8], [9.727, 8.83, 24.158], [2.724, 2.332, 22.589], [7.973, 4.736, 24.585], [7.976, 0.922, 23.07], [9.722, 2.335, 22.586], [4.475, 0.922, 23.073], [4.076, 5.178, 19.055], [7.835, 1.115, 20.98], [2.724, 7.58, 22.573], [0.976, 9.974, 24.59], [4.657, 8.777, 20.621], [7.979, 9.979, 24.59], [9.726, 5.053, 22.77], [6.226, 8.831, 24.162], [6.224, 10.307, 22.78], [0.977, 6.168, 23.053], [0.678, 6.861, 16.366], [4.6, 3.641, 20.358], [4.472, 9.978, 24.595], [9.167, 7.703, 14.842], [9.731, 7.581, 22.57], [2.726, 3.586, 24.171], [6.225, 3.589, 24.166], [7.973, 2.293, 24.542], [6.288, 2.532, 20.551], [9.724, 3.587, 24.168], [9.727, 10.307, 22.774], [7.907, 3.532, 19.993], [2.787, 7.688, 20.446], [8.592, 4.37, 18.216], [4.477, 2.291, 24.546], [4.524, 1.128, 20.986], [4.556, 10.324, 19.37], [0.976, 0.921, 23.068], [2.837, 2.372, 20.403], [0.96, 6.801, 20.911], [0.975, 7.532, 24.528], [9.587, 2.119, 20.417], [0.976, 4.73, 24.586], [9.39, 7.392, 16.97], [6.873, 3.541, 17.388], [9.922, 8.628, 18.641], [6.226, 5.054, 22.765], [7.978, 7.538, 24.524], [6.221, 2.333, 22.586], [2.727, 5.051, 22.772], [9.583, 7.341, 20.337], [7.976, 6.171, 23.051], [7.996, 8.729, 20.343], [4.477, 4.735, 24.586], [9.429, 6.157, 18.703], [2.725, 8.829, 24.16], [4.15, 9.936, 17.343], [8.275, 9.888, 18.71], [0.971, 2.288, 24.543], [4.457, 6.31, 20.886], [9.326, 1.028, 18.805], [2.386, 3.786, 19.015], [6.227, 7.584, 22.572], [10.313, 3.591, 19.251], [5.972, 6.187, 18.712], [6.73, 0.85, 16.62], [3.072, 1.199, 18.858], [2.869, 5.242, 14.343], [4.479, 7.537, 24.524], [7.996, 8.964, 16.93], [6.265, 7.49, 20.327], [2.725, 10.305, 22.777], [6.218, 9.354, 18.599], [1.0, 1.496, 20.886], [4.476, 6.17, 23.051], [2.148, 10.197, 17.59], [4.596, 2.498, 16.602], [7.102, 4.079, 13.008], [2.833, 6.627, 18.838], [2.537, 0.727, 12.788], [1.045, 1.326, 17.177], [5.429, 7.641, 16.482], [5.926, 9.581, 16.42], [4.732, 9.592, 12.44], [4.332, 0.734, 13.439], [0.921, 3.11, 17.629], [6.71, 6.471, 14.499], [4.641, 0.012, 15.045], [3.653, 3.821, 15.393], [7.91, 6.316, 20.953], [7.829, 8.104, 13.727], [1.444, 7.725, 15.642], [2.166, 6.244, 13.744], [4.915, 5.58, 12.564], [6.026, 5.929, 16.51], [9.847, 3.69, 16.815], [5.492, 4.585, 14.959], [1.637, 8.986, 16.155], [1.937, 7.423, 14.401], [4.377, 5.068, 17.045], [7.931, 5.892, 16.794], [2.427, 9.349, 19.381]]}, "structure_after_r2SCAN": {"cell_angstrom": [10.5, 10.5, 30.0], "elements": "O O Si O Si O Si O O O O Si O Si O O Si O O O O O O Si O O O O Si O O O Si Si Si O O Si O O Si O Si O O Si Si O O Si O Si Si O Si Si O O O O O O O O O O O Si O O Si Si Hf O O Hf O Hf Hf O O O O O O Hf O Hf O O O O O Hf Hf O Hf Hf O O Hf Hf O O Hf Hf Hf O O Hf O Hf O O O O O O Hf Hf O O O Hf O Hf O O O O O O O O O O O O Hf O O O Hf Hf O O O O O O Nb O Nb Nb O O Nb O Nb B B O Nb O O O O O O O", "tags": "11100011000100101010111111001111011110100100110001010000101110011011010122222211221222221121222212211121121121211122221212121121112111112112112111111111111111111111111111", "positions_angstrom": [[6.715, 3.069, 10.696], [3.2, 5.061, 10.344], [0.71, 6.31, 11.163], [10.055, 2.446, 9.201], [4.059, 4.326, 6.251], [10.076, 6.903, 8.042], [4.357, 5.936, 11.052], [8.295, 1.88, 12.475], [9.13, 8.247, 6.164], [6.52, 6.773, 8.006], [8.006, 0.011, 6.096], [4.54, 8.941, 10.968], [5.602, 4.932, 6.185], [1.937, 6.441, 5.943], [1.258, 7.326, 10.001], [5.473, 0.71, 6.833], [5.88, 5.234, 13.672], [7.048, 4.171, 8.238], [8.141, 9.706, 12.705], [9.766, 10.467, 7.949], [8.839, 0.371, 10.383], [5.865, 8.388, 10.281], [4.052, 10.195, 10.042], [3.229, 1.043, 9.68], [3.851, 2.553, 10.038], [9.818, 6.923, 11.725], [3.003, 5.303, 5.405], [2.064, 6.485, 7.568], [8.897, 0.442, 11.99], [1.667, 3.443, 16.214], [1.693, 3.44, 9.003], [3.533, 2.572, 13.964], [3.913, 1.186, 6.677], [8.367, 6.696, 11.075], [6.883, 4.445, 9.861], [5.641, 5.477, 10.141], [1.688, 6.143, 12.433], [9.46, 9.825, 6.459], [8.162, 5.192, 10.499], [7.665, 1.368, 8.29], [1.809, 9.397, 6.2], [8.187, 7.694, 9.822], [6.841, 5.403, 7.182], [6.835, 9.361, 8.209], [7.306, 6.99, 12.266], [0.532, 3.376, 10.1], [6.793, 7.977, 9.064], [0.389, 10.054, 5.675], [3.007, 0.001, 5.968], [5.567, 2.036, 17.35], [3.948, 2.685, 5.958], [3.2, 3.888, 9.222], [1.074, 7.456, 8.403], [0.328, 6.162, 5.638], [9.141, 1.09, 8.965], [9.542, 6.713, 6.516], [5.191, 1.535, 18.892], [3.537, 4.511, 7.731], [6.195, 9.178, 14.737], [5.741, 1.721, 12.775], [0.263, 4.909, 10.487], [3.166, 1.264, 8.123], [1.465, 8.93, 7.763], [0.866, 2.684, 11.548], [3.809, 7.477, 11.074], [2.218, 7.992, 5.438], [-0.031, 0.354, 12.37], [6.922, 2.712, 12.272], [8.254, 5.712, 6.402], [1.737, 0.721, 10.244], [6.946, 0.243, 7.339], [1.238, 1.114, 11.744], [8.984, 8.918, 24.178], [1.98, 2.42, 22.609], [7.229, 4.824, 24.604], [7.232, 1.01, 23.089], [8.978, 2.423, 22.606], [3.731, 1.01, 23.092], [3.424, 5.231, 19.029], [7.092, 1.184, 21.025], [1.98, 7.668, 22.592], [0.232, 10.062, 24.61], [3.891, 8.853, 20.673], [7.235, 10.067, 24.61], [8.982, 5.141, 22.79], [5.482, 8.919, 24.182], [5.48, 10.395, 22.8], [0.233, 6.256, 23.072], [0.079, 6.706, 16.442], [3.923, 3.698, 20.335], [3.728, 10.066, 24.615], [8.733, 7.886, 14.967], [8.987, 7.669, 22.59], [1.982, 3.674, 24.19], [5.481, 3.677, 24.185], [7.229, 2.381, 24.561], [5.629, 2.608, 20.572], [8.98, 3.675, 24.188], [8.983, 10.395, 22.794], [7.299, 3.571, 20.046], [2.067, 7.718, 20.435], [8.089, 4.307, 18.244], [3.733, 2.379, 24.566], [3.764, 1.196, 20.988], [3.798, 10.368, 19.38], [0.232, 1.009, 23.088], [2.132, 2.434, 20.403], [0.232, 6.879, 20.927], [0.231, 7.62, 24.548], [8.898, 2.077, 20.431], [0.232, 4.818, 24.606], [8.808, 7.341, 17.046], [6.504, 3.329, 17.45], [9.195, 8.635, 18.642], [5.482, 5.142, 22.784], [7.234, 7.626, 24.543], [5.477, 2.421, 22.605], [1.983, 5.139, 22.792], [8.84, 7.398, 20.368], [7.232, 6.259, 23.07], [7.267, 8.81, 20.347], [3.733, 4.823, 24.606], [8.792, 6.131, 18.799], [1.981, 8.917, 24.18], [3.476, 10.027, 17.296], [7.493, 9.875, 18.649], [0.227, 2.376, 24.562], [3.738, 6.368, 20.874], [8.602, 0.956, 18.868], [1.747, 3.853, 18.96], [5.484, 7.672, 22.591], [9.726, 3.441, 19.212], [5.299, 6.299, 18.665], [6.312, 0.636, 16.892], [2.31, 1.268, 18.838], [2.57, 5.224, 14.421], [3.735, 7.625, 24.543], [7.182, 8.687, 17.018], [5.528, 7.607, 20.33], [1.981, 10.393, 22.796], [5.425, 9.278, 18.662], [0.31, 1.512, 20.936], [3.732, 6.258, 23.071], [1.465, 10.2, 17.526], [4.258, 2.389, 16.513], [6.917, 4.105, 13.132], [2.161, 6.661, 18.816], [2.472, 0.69, 12.684], [0.258, 1.267, 17.151], [4.652, 7.644, 16.344], [5.269, 9.48, 16.42], [4.717, 9.617, 12.422], [4.222, 0.761, 13.385], [0.408, 3.064, 17.552], [6.342, 6.552, 14.52], [4.247, 0.059, 15.049], [3.325, 3.723, 15.363], [7.154, 6.407, 20.967], [7.465, 8.247, 13.767], [0.833, 7.578, 15.716], [1.858, 6.208, 13.802], [4.739, 5.518, 12.571], [5.478, 6.006, 16.545], [9.428, 3.836, 16.781], [5.186, 4.597, 15.04], [0.952, 8.86, 16.216], [1.39, 7.284, 14.499], [3.912, 4.96, 17.053], [7.348, 5.816, 16.845], [1.752, 9.372, 19.326]]}, "run_times": ["melt and quench of 2 cells with the learned potential PET-MAD, 64 runs (170 atoms): 2,084 to 5,626 s each on 4 vCPUs (AMD EPYC, Intel Xeon).", "r²SCAN relaxation, 126 runs (170 atoms): 123 to 1,141 s each on 16 vCPUs (AMD EPYC, Intel Xeon).", "HSE06 single point, 4 runs (170 atoms): 560 to 1,243 s each on 16 vCPUs (Intel Xeon)."]}